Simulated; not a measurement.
{"formula": "ZrO2", "space_group": "P2_1/c", "property": "point defect", "of": {"defect": "As on Zr's site"}, "method": {"name": "HSE06 supercell at one k-point, with the atoms relaxed from where r²SCAN left them after a search in PBEsol, and corrected for its size, with r²SCAN's changes of energy in a larger supercell of 144 atoms", "program": "VASP 6.6.1, with our DFT code for the band gap and the permittivities, and pydefect 0.10.1 for the correction", "known_error": "Twenty donors' levels were 0.13 eV from measured ones on average, but the eight deeper than 0.1 eV were 0.3 off and the worst 1.2; those tests had no larger supercell and no relaxation in the hybrid. This method failed a later check on impurities of many sorts, though it would have passed without the cases in Ge. It missed 11 of 52 measured levels, and we allowed at most a fifth. With each missed one put at a band edge, it was off by 17% of the gap on average, and a guess of mid-gap by 24%. That leaves out 54 more, which it hadn't settled or hadn't been run for. Of the 33 in hosts other than Ge it missed 2, and was off by 9%, against that guess's 24%."}, "notes": ["Charges from +1 to −1 were calculated, in a supercell of 72 atoms whose images lie 9.6 Å apart. There, at one mean-value k-point, away from Γ, VASP relaxed 22 defect structures with PBEsol, and then, with r²SCAN, the best at each charge that the defect held. A relaxation stops, often at its first step in the second functional, once it is predicted to gain under 4 meV more in the first or 8 meV in the second, and that gain is counted. One that runs out of steps may have up to 50 meV left. The size correction (after Kumagai and Oba) uses a static permittivity of 17 to 23 by axis.", "Only the nearest neighbours are listed, so longer bonds may be left out.", "The remaining notes are on the crystal's structure and ground state.", "The gap in r²SCAN is typically 20 to 30% too narrow, by our tests."], "caution": "Some of these results are doubtful; see the notes after them.", "values": {"host_band_gap_eV": 5.26, "stable_charges": [1, -1], "transition_levels": [{"charges": "+1/-1", "above_valence_band_eV": 2.33, "below_conduction_band_eV": 2.92}]}, "structure": {"cell": {"a": 5.154, "b": 5.225, "c": 5.332, "beta": 99.41}, "sites": [["Zr", "4e", 0.2239, 0.0422, 0.2903], ["O", "4e", 0.0503, 0.7427, 0.5222], ["O", "4e", 0.4313, 0.1674, 0.6551]], "relaxed_in": "r²SCAN", "starting_structure": "a measured one from the Crystallography Open Database"}, "ground_state": {"method": "r²SCAN", "program": "our DFT code", "energy_above_hull_meV_per_atom": 0, "magnetic_order": "none"}, "notes_on_the_results": {"notes": ["VASP then relaxed the perfect cell and four of the defect's structures in HSE06, on the same lattice. The perfect cell's atoms moved by up to 0.01 Å, which gained 0.03 eV, and the defect's structures were given the same moves beforehand. The valence-band top is the perfect cell's highest level, moved by r²SCAN's step from its k-point to the true top. The gap of 5.26 eV is HSE06's by our DFT code on r²SCAN's structure, plus the 0.05 eV by which relaxing widened it at the cell's k-point.", "With r²SCAN, VASP also relaxed the states that are stable or nearly so in a larger supercell, of 144 atoms whose images lie 12.5 Å apart, and corrected them likewise. That changed their energies by +0.03 eV at +1, +0.01 eV at 0 and +0.02 eV at −1. HSE06 wasn't run in that cell, and its energies at those charges are given the same changes.", "As the Fermi level rises through the gap, the defect's charge goes from +1 to −1. (+1/−1) lies 2.33 eV above the valence-band top and 2.92 eV below the conduction-band bottom. It takes more than one electron at once (negative U), and there the charge 0 lies 0.52 eV higher.", "Counting from the valence-band top, the study from r²SCAN's energies, in HSE06's gap of 5.21 eV on r²SCAN's structure, has (+1/−1) at 2.31 eV.", "At a charge of +1, it has 6 O at 1.81 to 2.10 Å, where Zr had 7 O at 2.05 to 2.27 Å (of which 1 O is now 2.96 Å away), and lies 0.3 Å off the site. At a charge of −1, it has 3 O at 1.82 to 1.85 Å, where Zr had 7 O at 2.05 to 2.27 Å (of which 4 O are now 2.59 to 2.74 Å away), and lies 0.4 Å off the site.", "The defect's own relaxation in HSE06 gained 0.03 eV at +1, 0.03 eV at 0 and 0.03 eV at −1.", "HSE06 often makes so wide a gap too narrow, by a few tenths of an eV or, in the widest, by over 2 eV, so levels may lie further from one edge or both than is given, and one just inside the true gap may be missed.", "The functionals r²SCAN, HSE06 and DD-RSH-CAM agree that this defect can turn positive (a donor level) or negative (an acceptor level), and that it is stable at a charge of +1 and −1. A level counts here however deep it is, and needn't dope the crystal. The one level that can be compared is (+1/−1): r²SCAN, HSE06 and DD-RSH-CAM put it 44%, 44% and 48% of the way up their gaps, and differ by 4% of the gap. These results aren't independent: each hybrid starts from r²SCAN's structures and spins and tries no other charge, and r²SCAN takes HSE06's band edges.", "Across a series of dopants on Zr's site in this crystal, r²SCAN, HSE06 and DD-RSH-CAM mostly agree on the trend of the levels that all three give as values. Among 13 dopants, 30 pairs of those levels have the same charges and lie at least 5% of the gap apart in some functional, and all three put 29 of these pairs in the same order. That leaves out any level that one of them doesn't settle, on which they may agree less. On whether a dopant can turn positive, negative, both or neither anywhere in the gap, they agree for 10 of the 10 whose stable charges all three give."]}, "run_times": {"this_property": ["Our DFT code, r²SCAN single point (12 atoms, 72 k-points): 8 s on 4 vCPUs (AMD EPYC).", "Our DFT code, HSE06 single point with band energies (12 atoms, 40 k-points, bands at 5 k-points): 29 s on 16 vCPUs (AMD EPYC).", "Our DFT code, r²SCAN single point with band energies (12 atoms, 126 k-points, bands at 4 k-points): 7 s on 4 vCPUs (AMD EPYC).", "Our DFT code, r²SCAN DFPT Γ-point phonons, permittivity and Born charges with their ground state (12 atoms, 72 k-points, further k-points of its own for the field's response): 28 s on 16 vCPUs (Intel Xeon).", "pydefect, finite-size charge corrections, 32 runs: 1 to 6 s each on 4 vCPUs (AMD EPYC), summing to 95 s.", "Its runs, timed or not, include those on the perfect crystal, and the semilocal search for the defect's structures."]}}